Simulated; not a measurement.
{"formula": "Na4NpO4(OH)3·2H2O", "space_group": "P-1", "property": "Bader charges", "method": {"name": "r²SCAN, with Bader's analysis of the density", "program": "our DFT code", "known_error": "In our tests on over 100 crystals, our DFT code's and VASP's mean charges of an element differed by 0.01 e in the median, and by about 0.3 e at most, in perchlorates, where our DFT code's match a calculation with all the electrons."}, "notes": ["Sites are numbered by element in the order of the structure's list, and are given only where an element's atoms differ by 0.05 e or more.", "A Bader charge is not an oxidation state: in a salt it's usually smaller, and in an alloy it also counts how the atoms share the space.", "Our own script averages the atoms' charges, and gives any maximum of the density on a bond between two like atoms of a non-metal or metalloid to those atoms.", "The values leave out spin–orbit coupling.", "The remaining notes are on the crystal's structure and ground state.", "Where empty 5f levels set the gap, that in r²SCAN can be far narrower than a hybrid functional's, and we haven't tested it against measurement.", "With spin–orbit coupling a gap in r²SCAN is usually too narrow, so it needn't be nearer the real one than the gap without."], "values": {"mean_charges_e": {"Na": 0.89, "Np": 2.91, "O": -1.19, "H": 0.6}, "charges_of_unlike_sites_e": {"O1": -1.3, "O2": -1.06, "O3": -1.01, "O4": -1.34, "O5": -1.32, "O6": -1.29, "O7": -1.32, "O8": -1.02, "O9": -1.01, "H1": 0.59, "H2": 0.62, "H3": 0.64, "H4": 0.56, "H5": 0.62, "H6": 0.56, "H7": 0.63}, "mean_basin_volumes_Å3": {"Na": 8.6, "Np": 13.7, "O": 18.4, "H": 2.0}}, "structure": {"cell": {"a": 5.928, "b": 8.036, "c": 10.856, "alpha": 104.14, "beta": 101.1, "gamma": 106.84}, "sites": [["Na", "2i", 0.0256, 0.2208, 0.0933], ["Na", "2i", 0.1124, 0.3536, 0.4235], ["Na", "2i", 0.2895, 0.0331, 0.5843], ["Na", "2i", 0.4461, 0.1589, 0.9243], ["Np", "2i", 0.1353, 0.9136, 0.2485], ["O", "2i", 0.0178, 0.1984, 0.5958], ["O", "2i", 0.0779, 0.9469, 0.7473], ["O", "2i", 0.1112, 0.2741, 0.8964], ["O", "2i", 0.25, 0.5791, 0.6367], ["O", "2i", 0.2561, 0.6343, 0.8827], ["O", "2i", 0.2905, 0.0361, 0.0924], ["O", "2i", 0.3181, 0.4511, 0.2787], ["O", "2i", 0.3533, 0.7806, 0.24], ["O", "2i", 0.3794, 0.1035, 0.3929], ["H", "2i", 0.093, 0.331, 0.629], ["H", "2i", 0.2087, 0.5119, 0.8916], ["H", "2i", 0.2528, 0.6142, 0.7858], ["H", "2i", 0.3517, 0.6859, 0.6213], ["H", "2i", 0.3308, 0.5694, 0.266], ["H", "2i", 0.428, 0.1472, 0.1441], ["H", "2i", 0.4904, 0.4546, 0.3095]], "relaxed_in": "r²SCAN", "starting_structure": "a measured one from the Crystallography Open Database"}, "ground_state": {"method": "r²SCAN", "program": "our DFT code", "energy_above_hull_meV_per_atom": 1, "magnetic_order": "none"}, "run_times": {"this_property": ["Our DFT code, r²SCAN single point with Bader charges (42 atoms, 112 k-points): 35 s on 16 vCPUs (AMD EPYC)."]}}